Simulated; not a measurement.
{"film": "amorphous In–Ga–Zn oxide (In:Ga:Zn = 2:2:1)", "defect": "one added Cl", "series": "Added Cl atoms in amorphous In–Ga–Zn oxide (In:Ga:Zn = 2:2:1), from site to site", "method": "Plane-wave PAW DFT in our DFT code, at the one k-point (¼, ¼, ¼) and at the film's own fixed lattice. r²SCAN found the structures, with the middle of a smooth cutoff at 330 eV in the searches and then at 540 eV. HSE06, DD-PBE0 and HISS are single points at those structures, at 510 eV. DD-PBE0 has 1/ε∞ = 0.278 of exact exchange, by the film's calculated ε∞, and HISS is a double range-separated hybrid. An even number of electrons was relaxed without spin, and then tested for a lower magnetic state in r²SCAN, but not in the hybrids. \"HSE06, relaxed\" is no single point, but has each structure converged again in HSE06. At each charge DFT relaxed starting structures about the site. Where a first round of those gave a form of the wanted sort, with an even number of electrons, a learned potential proposed more. The lowest form of that sort was taken, which needn't be the lowest in the cell. Where hops were searched, it then settled, step by step, into any lower minimum that it reaches with its charge kept, either over less than 0.2 eV or, if that minimum is no hop away, by a way no higher than its lowest hop. The film wasn't annealed about it. Only the ion Cl⁻ was searched, between the film's atoms or in the place of an O that it pushes out. The first starts lay within about 3.5 Å of the chosen O, and were followed wherever they relaxed to. A formation energy has the Fermi level at the same method's conduction edge, counts Cl from ½Cl₂ at rest, and has Kumagai and Oba's correction for a charge's images. The edges are from a 2×2×2 mesh through Γ. Electrons that spread over more than a quarter of the atoms are the band's, and give no value. Atoms' charges and spins, lengths and harmonic wavenumbers are r²SCAN's, the last with all but the defect's own atoms held. A free energy adds the ideal gases, those atoms' modes and an O₂'s spin states, less the chosen O's three modes for each O of the film that those atoms include or replace, and no other change in the film's vibrations or edges. To see whether the glass itself had relaxed, each of r²SCAN's forms was undone and relaxed, which can miss a gain. A form one hop away wasn't, and may include one. It's the end of a hop that was recorded, and others may end lower. In, Ga and Zn count as bonded to O, F or N within 2.65, 2.35 and 2.5 Å, and to Cl within 0.35 more. Two anions are bonded within 2.1 Å, or 2.3 with Cl. A metal's count of O leaves out an added O₂. Its bond to O is broken or made if it passes that length by 0.15 Å on both sides. Coordinates are in Å from the middle of the defect's anions, or from the O that has most of a lone hole, as are a form's distances to the chosen site and to other forms. The film's change leaves out any atom that is added or taken out, with its bonds.", "film's_making": "The film is modelled by 8 cubic, periodic and stoichiometric cells of 168 atoms, with no surface and no hydrogen of their own. A learned potential cooled each from a melt, at 10 K/ps from 1,900 to 700 K, at no pressure. r²SCAN relaxed the cells to zero pressure, though a cube keeps a shear stress of about 1 GPa, and aged them: it put a vacancy (neutral, and +2) or a proton at each O, or a hydride beside each metal atom, relaxed, undid that and relaxed again, and kept any form that was over 0.04 eV lower with no O–O or metal–metal bond. A wider search can still find lower ones. A sputtered or ALD film isn't made so, and its structure may differ.", "known_errors": "At 30 sites of ten such defects in three compositions, r²SCAN's search was repeated with up to twice the starts and other random shakes. Of their 55 forms, 51 kept their energy within 0.05 eV. The other four differed by 0.3 to 0.5 eV (20 to 35% of r²SCAN's mean gap), two each way, so a search can miss a lower form. In cells four times as large, relaxed again in r²SCAN at the lower cutoff and with no new search, 55 formation energies moved by 0.13 eV, and 39 levels by 0.12 (root mean squares; both about 9% of that gap). Those of charged added O, of two holes and of two trapped electrons moved by up to 0.5. At the same structures, 16 r²SCAN levels differed in VASP by 0.04 eV, and 47 formation energies by 0.08 (root mean squares; 3 and 6% of that gap).", "lab_check": "No energy or level of this defect in an amorphous film was compared with a measurement, so those and their trends with composition are unchecked. In crystals, the enthalpies of making ZnCl₂, GaCl₃ and InCl₃ from their metals' oxides and Cl₂, with O₂ given off, were compared with measured ones, at 298 K and with r²SCAN's harmonic modes. HSE06's were 0.06 eV off for each Cl (a root mean square; 25% of these small enthalpies), within our bar of 0.2 eV, r²SCAN's 28%, DD-PBE0's 24% and HISS's 9%. HSE06's changes between metals were off by 12% of the measured changes, within our bar of 50%. None has dispersion, which would lower these open crystals, so errors may cancel there. HSE06's gap of amorphous InGaZnO₄ is 21% under measured ones, and DD-PBE0's and HISS's are 8 to 9% over.", "cell": {"atoms": "In28 Ga28 Zn14 O98", "side_Å": 12.85, "film's_density_g/cm³": 5.88}, "site": "cell 7, site 144, an O that was chosen at random, apart from its cell's others", "cell's_gap_eV": {"r²SCAN": 1.27, "HSE06": 2.4, "DD-PBE0": 3.38, "HISS": 3.34, "HSE06, relaxed": 2.41}, "calculated_static_permittivity_in_the_correction": 12.5, "charges": [{"charge": "−1", "starting_structures": "45", "it_is": "a chloride ion", "its_anions": [{"atom": "Cl", "its_metals_(and_how_many_O_each_has)": "Zn at 2.40 Å (4 O), In at 2.54 Å (4 O)", "Bader_charge_e": -0.68}], "from_the_chosen_site_Å": 2.57, "film's_change": {"furthest_move": "O by 2.36 Å", "move_over_0.5_Å": "5 O, 1 In, 3 Zn and 2 Ga", "bonds_broken": "3 In–O, 3 Ga–O and 3 Zn–O", "bonds_made": "1 In–O, 3 Ga–O and 2 Zn–O"}, "atoms_within_3.5_Å_xyz": "Cl 0.00 0.00 0.00; Zn 0.75 0.78 -2.14; In 0.58 1.54 1.93; Zn 1.93 -2.12 -0.74; O 1.39 -1.08 -2.46; O -2.97 -0.40 -0.65; O -0.97 -2.41 1.67; O -1.17 2.38 1.63; O -1.05 1.30 -2.64; O 0.48 -0.12 3.10; O 2.25 -1.89 1.15; In -2.82 1.27 0.75; O -1.11 -2.11 -2.13; O 2.60 1.48 1.43; O 2.14 2.06 -1.48; In -1.41 -3.00 -0.34", "its_own_atoms'_wavenumbers_cm⁻¹": [266, 194, 143], "formation_energy_eV": {"r²SCAN": -0.57, "HSE06": -0.43, "DD-PBE0": -0.9, "HISS": -1.01, "HSE06, relaxed": -0.46}, "of_which_the_images'_correction_in_r²SCAN_eV": 0.11, "to_add_for_a_free_energy_eV": {"against": "1 bar of Cl₂"}}], "notes": ["At charge −1, the film doesn't go back once the defect is undone, but in r²SCAN stays 0.06 eV over where it began."], "note_on_the_runs": "A run of rough relaxations has up to four, with the time of all and the steps of the longest.", "run_times": ["rough r²SCAN relaxations of a search, in our DFT code, 14 runs (168 to 169 atoms): 76 to 1,634 s each on 4 vCPUs (AMD EPYC, Intel Xeon).", "relaxations with a learned potential, and not DFT (169 atoms): 8 s on one shared H100.", "r²SCAN relaxation and single point, in our DFT code, 2 runs (168 to 169 atoms): 217 to 249 s each on 8 vCPUs (Intel Xeon).", "single points in HSE06, DD-PBE0, HISS, with the search for lower states, in our DFT code (169 atoms): 55 s on one H100.", "HSE06 relaxation and single point, in our DFT code (169 atoms): 23 s on one H100.", "r²SCAN force constants by finite differences, in our DFT code, 2 runs (168 to 169 atoms): 208 to 377 s each on 8 vCPUs (AMD EPYC, Intel Xeon).", "the molecule Cl₂ in each method, with its modes, in our DFT code (2 atoms): 482 s on 8 vCPUs (Intel Xeon).", "rough r²SCAN relaxations of a search, in our DFT code (168 atoms): 57 s on 8 vCPUs (AMD EPYC).", "r²SCAN relaxation and single point, in our DFT code (168 atoms): 15 s on one H200.", "single points in HSE06, DD-PBE0, HISS, with the search for lower states, in our DFT code (168 atoms): 37 s on one H200.", "HSE06 relaxation and single point, in our DFT code (168 atoms): 31 s on one H200.", "single points in r²SCAN, HSE06, DD-PBE0, HISS, with the search for lower states, in our DFT code (168 atoms): 126 s on one H200.", "single points in HSE06, with the search for lower states, in our DFT code (168 atoms): 37 s on one H200."]}